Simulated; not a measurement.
{"formula": "Pr3NbO7", "space_group": "Cmcm", "property": "electric field gradients and quadrupole couplings", "method": {"name": "r²SCAN", "program": "our DFT code", "known_error": "In our tests on 74 crystals, 83 quadrupole couplings of various elements lay typically 10% from the measured ones, and within 25% four times in five, though small ones can be far off."}, "notes": ["The gradients are for atoms at rest. Vzz is the tensor's principal value of largest size. A coupling is the size of eQVzz/h, for the isotope's tabulated quadrupole moment Q (Stone, IAEA, INDC(NDS)-0833, 2021). A site's number counts its element's sites in the structure's order.", "Any hyperfine field from the 4f moments of Pr is left out.", "The remaining notes are on the crystal's structure and ground state.", "Pr is calculated as trivalent, with its 4f electrons held in the core, so their moment and levels are left out. Its PAW file is pslibrary's, regenerated with an added f projector that was set by agreement with VASP.", "Pr's filled 4f level can really lie above the anions' bands, and narrow the gap greatly.", "The gap in r²SCAN is usually too narrow, unless a real 4f level lies inside it."], "caution": "Some of these results are doubtful; see the notes after them.", "values": {"sites": {"Pr1": {"Vzz_1e21_V_per_m2": null}, "Pr2": {"Vzz_1e21_V_per_m2": null}, "Nb": {"Vzz_1e21_V_per_m2": 5.94, "asymmetry": 0.49, "Vzz_axis": "along c", "isotope": "93Nb", "quadrupole_coupling_size_MHz": 46.0, "highest_NQR_line_MHz": 7.51}, "O1": {"Vzz_1e21_V_per_m2": -2.14, "asymmetry": 0.31, "isotope": "17O", "quadrupole_coupling_size_MHz": 1.33, "highest_NQR_line_MHz": 0.391}, "O2": {"Vzz_1e21_V_per_m2": -1.39, "asymmetry": 0.96, "isotope": "17O", "quadrupole_coupling_size_MHz": 0.858, "highest_NQR_line_MHz": 0.228}, "O3": {"Vzz_1e21_V_per_m2": 1.32, "asymmetry": 0.92, "isotope": "17O", "quadrupole_coupling_size_MHz": 0.817, "highest_NQR_line_MHz": 0.219}}}, "structure": {"cell": {"a": 11.085, "b": 7.532, "c": 7.723}, "sites": [["Pr", "4a", 0, 0, 0], ["Pr", "8g", 0.2245, 0.3009, 0.25], ["Nb", "4b", 0, 0.5, 0], ["O", "4c", 0, 0.4304, 0.25], ["O", "8g", 0.1307, 0.0248, 0.25], ["O", "16h", 0.1253, 0.3147, 0.536]], "relaxed_in": "r²SCAN", "starting_structure": "a calculated one from the Materials Project"}, "ground_state": {"method": "r²SCAN", "program": "our DFT code", "energy_above_hull_meV_per_atom": 0, "magnetic_order_without_4f_moments": "none"}, "notes_on_the_results": {"notes": ["In 10²¹ V/m², Vzz comes out as +22.3 (asymmetry 0.96) at Pr1 and −19.4 (asymmetry 0.98) at Pr2. That isn't given as a value, since the 4f electrons are frozen as a round shell, which leaves out their own gradient.", "By Löwdin's projections, Nb's d orbitals hold 3.05 electrons, and dxy + dx²−y² − (dxz + dyz)/2 − dz² is +0.06, with z along the axis of Vzz. These counts move charge from anions to cations, so they compare only between sites with like neighbours, and to about 0.03 electron. A positive imbalance makes Vzz more positive, but uneven p orbitals, which aren't counted, often outweigh it.", "Where the asymmetry is near 1, Vzz's sign and axis say little."]}, "run_times": {"this_property": ["Our DFT code, r²SCAN single point with electric field gradients (22 atoms, 128 k-points): 24 s on 4 vCPUs (AMD EPYC).", "Our DFT code, r²SCAN single point (22 atoms, 128 k-points): 35 s on 4 vCPUs (AMD EPYC).", "Together these used 3.9 vCPU-minutes."]}}